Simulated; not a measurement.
{"formula": "CePt4B", "space_group": "P6/mmm", "property": "a calculation that gave no result", "of": {"calculation": "the Raman spectrum"}, "method": {"name": "the Raman spectrum, for the crystal as relaxed in r²SCAN", "program": "dft"}, "notes": ["The remaining notes are on the crystal's structure and ground state.", "r²SCAN leaves the 4f electron of trivalent Ce at the Fermi level, which can make an insulator a metal. A partly filled 4f shell has several states in r²SCAN, and a calculation can end in one that is up to 0.1 eV per atom above the lowest.", "r²SCAN can give a metal moments that are too large, or that the real one lacks, and can choose the wrong order."], "caution": "The crystal's structure or ground state is in some doubt; see the notes after the results.", "structure": {"cell": {"a": 5.464, "c": 7.665}, "sites": [["Ce", "1a", 0, 0, 0], ["Ce", "1b", 0, 0, 0.5], ["Pt", "2c", "1/3", "2/3", 0], ["Pt", "6i", 0.5, 0, 0.3], ["B", "2d", "1/3", "2/3", 0.5]], "relaxed_in": "r²SCAN", "starting_structure": "a calculated one from the Materials Project"}, "ground_state": {"method": "r²SCAN", "program": "dft", "energy_above_hull_meV_per_atom": 19, "magnetic_order": "ferromagnetic", "kind_of_order_is_decided_in_this_method": false}, "notes_on_the_results": {"notes": ["The electrons changed their state as the atoms were moved, so the forces give no frequencies.", "The remaining notes are on the crystal's structure and ground state.", "The magnetic order is undecided, since the lowest states are too close to rank with confidence.", "A further run with spin–orbit coupling ended with markedly other moments than the ground state's, which may or may not be the coupling's doing."]}, "run_times": {"this_calculation": ["r²SCAN finite-difference Γ-point phonons with their ground state, stopped by an error (12 atoms, 480 k-points, spin-polarised): 85 min on 16 vCPUs (Intel Xeon)."]}}